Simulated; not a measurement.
{"formula": "CaFeSiO4·H2O", "space_group": "Cc", "property": "Bader charges", "method": {"name": "r²SCAN+U (U = 2.5 eV on Fe), with Bader's analysis of the density", "program": "our DFT code", "known_error": "In our tests on over 100 crystals, our DFT code's and VASP's mean charges of an element differed by 0.01 e in the median, and by about 0.3 e at most, in perchlorates, where our DFT code's match a calculation with all the electrons."}, "notes": ["Sites are numbered by element in the order of the structure's list, and are given only where an element's atoms differ by 0.05 e or more.", "A Bader charge is not an oxidation state: in a salt it's usually smaller, and in an alloy it also counts how the atoms share the space.", "Our own script averages the atoms' charges, and gives any maximum of the density on a bond between two like atoms of a non-metal or metalloid to those atoms.", "The remaining notes are on the crystal's structure and ground state.", "In our tests on oxides, the gap in r²SCAN with a U missed measured ones by 0.5 eV on average, and was about as often too wide as too narrow.", "r²SCAN+U can choose the wrong magnetic order, or give one to a crystal that really has none."], "caution": "The crystal's structure or ground state is in some doubt; see the notes after the results.", "values": {"mean_charges_e": {"Ca": 1.64, "Fe": 1.44, "H": 0.63, "Si": 3.3, "O": -1.53}, "charges_of_unlike_sites_e": {"O1": -1.6, "O2": -1.56, "O3": -1.32, "O4": -1.59, "O5": -1.58}, "mean_basin_volumes_Å3": {"Ca": 11.8, "Fe": 12.5, "H": 1.5, "Si": 2.8, "O": 15.8}}, "structure": {"cell": {"a": 5.096, "b": 16.234, "c": 5.416, "beta": 103.36}, "sites": [["Ca", "4a", 0, 0.0716, 0], ["Fe", "4a", 0.1519, 0.2495, 0.353], ["H", "4a", 0.2987, 0.081, 0.5786], ["H", "4a", 0.4731, 0.0125, 0.7531], ["Si", "4a", 0.1671, 0.3659, 0.8769], ["O", "4a", 0.2556, 0.4574, 0.8085], ["O", "4a", 0.2941, 0.3019, 0.6952], ["O", "4a", 0.2936, 0.0413, 0.7154], ["O", "4a", 0.2919, 0.3414, 0.172], ["O", "4a", 0.3386, 0.1416, 0.3114]], "relaxed_in": "r²SCAN+U (U = 2.5 eV on Fe)", "starting_structure": "a calculated one from the Open Quantum Materials Database"}, "ground_state": {"method": "r²SCAN+U", "program": "our DFT code", "energy_above_hull_meV_per_atom": 3, "magnetic_order": "antiferromagnetic"}, "notes_on_the_results": {"notes": ["The remaining notes are on the crystal's structure and ground state.", "The lowest calculated mixture of competing phases rests on the fitted energy of Fe, with which that metal's compounds are usually off by 0.1 eV for each of its atoms, and seldom by over 0.3. Alloys and other metal-rich compounds of Fe are left out in r²SCAN+U, and one of them might lower the mixture."]}, "run_times": {"this_property": ["Our DFT code, r²SCAN+U single point with Bader charges (20 atoms, 216 k-points, spin-polarised): 47 s on 16 vCPUs (AMD EPYC)."]}}